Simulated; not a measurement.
{"formula": "BaTaS3", "space_group": "P6_3/mmc", "property": "surface energy and work function", "of": {"face": "(1 1 -2 0)", "termination": "half a plane of S, with BaTaS at 1.76 Å beneath it as cut"}, "method": {"name": "r²SCAN on a slab", "program": "dft", "known_error": "In our r²SCAN tests, work functions were 0.2 eV too low on average and up to 0.7 (37 faces of 16 crystals), and five elements' mean surface energies within 21% of measurement; compounds' are untested."}, "notes": ["The surface stress is rough: in our test on one face of a metal, it went from 0.8 to 1.9 N/m with the mesh and the thickness.", "The cut leaves half of one plane on each side, and a face that ends in a whole plane can have very different values.", "The cut breaks 23.4 Ba–S (3.46 Å) bonds per nm², for the two new faces together.", "The slab is bare and stoichiometric. A learned potential (PET-OMat) chose its cut and starting positions, from which r²SCAN relaxed it. A reconstruction may have been missed, and no other thickness was tried.", "The values leave out spin–orbit coupling."], "caution": "Some of these results are doubtful; see the notes after them.", "values": {"surface_energy_J_per_m2": 0.36, "work_function_eV": 3.84, "tensile_surface_stress_averaged_over_directions_N_per_m": -0.1, "outer_atoms_move_out_from_slab_middle_A": {"S": -0.06}}, "structure": {"cell": {"a": 6.924, "c": 5.701}, "sites": [["Ba", "2c", "1/3", "2/3", 0.25], ["Ta", "2a", 0, 0, 0], ["S", "6h", 0.8305, 0.661, 0.25]], "relaxed_in": "r²SCAN", "starting_structure": "a measured one from the Crystallography Open Database", "slab": {"atoms": 30, "thickness_A": 10.4, "surface_cell": {"a": 5.7, "b": 11.99, "gamma": 90.0}}}, "ground_state": {"method": "r²SCAN", "program": "dft", "energy_above_hull_meV_per_atom": 14, "magnetic_order": "none"}, "notes_on_the_results": {"notes": ["The atoms of so soft a crystal can stay where the learned potential left them, with forces under the limit, so the outer atoms' moves are unsure."]}, "run_times": {"this_property": ["The learned potential PET-OMat, first guess at the structure, which DFT may not use (10 atoms): 8 s on 4 vCPUs (AMD EPYC).", "The learned potential PET-OMat, screening and relaxations of candidate slabs, 3 runs (at most 112 atoms): from 71 s (1 face) to 4.8 min (12 faces) on 16 vCPUs (AMD EPYC), summing to 7.6 min.", "r²SCAN relaxation in a fixed cell, 3 runs (cell with vacuum): from 42 s (30 atoms, 42 k-points, 6 steps) to 76 s (50 atoms, 14 k-points, 6 steps) on 16 vCPUs (AMD EPYC), summing to 2.7 min.", "r²SCAN single point, 3 runs (cell with vacuum): from 34 s (30 atoms, 50 k-points) to 69 s (50 atoms, 30 k-points) on 16 vCPUs (AMD EPYC), summing to 2.3 min.", "r²SCAN single point, 3 runs (10 atoms): from 54 s (870 k-points) to 1.8 min (950 k-points) on 4 vCPUs (AMD EPYC), summing to 3.7 min.", "Together these used 3.6 vCPU-hours.", "These runs were for 3 cuts of its faces together."]}}